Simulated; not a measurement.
{"formula": "La2SnO5", "space_group": "Pnma", "property": "Seebeck coefficient against doping and temperature", "of": {"carriers": "electrons"}, "method": {"name": "Boltzmann equation at a constant relaxation time, on HSE06's bands with spin–orbit coupling, as our own script fitted them to its levels and r²SCAN's", "program": "The DFT code and BoltzTraP2 26.3.1", "known_error": "In our only tests with gaps over 1 eV in r²SCAN, on three oxides and TiCoSb, whose gaps reach 2.2 eV, it fell short of all 14 measured coefficients, typically by a third. Our checks add no k-points between the lines that a note describes, so a value can occasionally be off by several times what they show, above all where many bands cross near an edge, as in a supercell."}, "notes": ["Each mass is that of one parabolic band with as many electrons and the same conductivity or Seebeck coefficient.", "The values without an axis are for grains of all orientations side by side.", "While one sign of carrier conducts, the coefficient depends on how the relaxation time changes with energy, and not on its length. The second set of values has scattering in proportion to the density of states, which in doped crystals missed measurements by more, nearly always falling short, and sometimes had the wrong sign.", "The highest power factor is sought among the dopings of 10¹⁷ to 10²¹ per cm³ that give the coefficient the carriers' own sign, and leave the Fermi level within 0.5 eV of the gap.", "Doping only moves the Fermi level in the static crystal's bands, which is crude at 10²¹ per cm³. Phonon drag and polarons are left out, and whether the crystal can be so doped or so heated isn't calculated.", "The remaining notes are on the crystal's structure and ground state.", "The gap in r²SCAN is typically 20 to 30% too narrow, by our tests."], "caution": "Some of these results are doubtful; see the notes after them.", "structure": {"cell": {"a": 7.729, "b": 3.896, "c": 16.436}, "sites": [["La", "4c", 0.1204, 0.25, 0.0824], ["La", "4c", 0.1321, 0.25, 0.7445], ["Sn", "4c", 0.1185, 0.25, 0.4286], ["O", "4c", 0.2828, 0.25, 0.3295], ["O", "4c", 0.3448, 0.25, 0.4959], ["O", "4c", 0.3914, 0.25, 0.6719], ["O", "4c", 0.4137, 0.25, 0.9662], ["O", "4c", 0.4122, 0.25, 0.15]], "relaxed_in": "r²SCAN", "starting_structure": "a calculated one from the Alexandria database"}, "values": {"net_doping_per_cm3": [1e+18, 1e+19, 1e+20, 1e+21], "seebeck_coefficient_microvolt_per_K": {"300 K": [-391, -201, -64, null], "600 K": [-482, -288, -118, null], "900 K": [-537, -340, -158, null]}, "seebeck_coefficient_with_scattering_by_density_of_states_microvolt_per_K": {"300 K": [-344, -159, -37, null], "600 K": [-431, -238, -76, null], "900 K": [-482, -286, -108, null]}, "seebeck_coefficient_by_axis_microvolt_per_K": {"a": {"300 K": [-390, -200, -62, null], "600 K": [-480, -284, -113, null], "900 K": [-531, -335, -151, null]}, "b": {"300 K": [-392, -203, -65, null], "600 K": [-485, -290, -122, null], "900 K": [-543, -347, -167, null]}, "c": {"300 K": [-390, -201, -64, null], "600 K": [-481, -286, -116, null], "900 K": [-533, -336, -152, null]}}, "conductivity_over_relaxation_time_1e18_per_ohm_m_s": {"300 K": [0.062, 0.61, 5.6, null], "600 K": [0.059, 0.58, 5.5, null], "900 K": [0.055, 0.55, 5.2, null]}, "conductivity_over_relaxation_time_by_axis_1e18_per_ohm_m_s": {"a": {"300 K": [0.051, 0.5, 4.5, null], "600 K": [0.048, 0.47, 4.3, null], "900 K": [0.044, 0.44, 4.1, null]}, "b": {"300 K": [0.076, 0.76, 7.1, null], "600 K": [0.074, 0.73, 7.0, null], "900 K": [0.071, 0.71, 6.8, null]}, "c": {"300 K": [0.058, 0.57, 5.2, null], "600 K": [0.055, 0.54, 5.1, null], "900 K": [0.051, 0.51, 4.7, null]}}, "fermi_level_above_the_conduction_band_bottom_eV": {"300 K": [-0.05, 0.02, 0.16, null], "600 K": [-0.16, -0.03, 0.15, null], "900 K": [-0.29, -0.11, 0.12, null]}, "conductivity_mass_in_electron_masses": {"300 K": [0.46, 0.46, 0.5, null], "600 K": [0.48, 0.48, 0.51, null], "900 K": [0.51, 0.51, 0.54, null]}, "seebeck_mass_in_electron_masses": {"300 K": [0.45, 0.45, 0.47, null], "600 K": [0.46, 0.46, 0.47, null], "900 K": [0.47, 0.47, 0.47, null]}, "highest_power_factor_over_relaxation_time_1e10_W_per_m_K2_s": {"300 K": 2.8, "600 K": 7.7, "900 K": 13}, "doping_at_that_power_factor_per_cm3": {"300 K": 3e+19, "600 K": 8e+19, "900 K": 1e+20}, "seebeck_coefficient_at_that_power_factor_microvolt_per_K": {"300 K": -136, "600 K": -134, "900 K": -145}, "gap_of_these_bands_eV": 4.43}, "ground_state": {"method": "r²SCAN", "program": "dft", "energy_above_hull_meV_per_atom": 54, "magnetic_order": "none"}, "notes_on_the_results": {"notes": ["The bands are r²SCAN's, corrected by a fit to HSE06's own levels at 36 k-points. Near the edges the fit misses a point that is left out of it by about 3 meV, on average.", "The bands have a gap of 4.43 eV, against a gap of 3.49 eV in r²SCAN with spin–orbit coupling. HSE06 places f bands only roughly, so these results would be unreliable if the narrow f bands of La lay near a band edge, which this calculation doesn't tell.", "The sums count the calculated bands' states within 1.2 eV of the band edges, with BoltzTraP2's limit on the Fermi function's argument (fd._FD_XMAX) set to 60. For the second set, our script finds the mean squared velocity at each energy in bins of 0.005 meV, on up to eight randomly shifted k-meshes.", "BoltzTraP2 interpolated the bands from 378 k-points that symmetry leaves distinct, and misses further points near the edges by about 1 meV. The crystal's lattice planes lie up to 16.4 Å apart, so each k-point near a band edge was put on a line of 16 across the zone, at right angles to those planes. As a check, the sums were repeated with lines of half as many, and with a Fourier series that is smoother from one line to the next, each time with other random shifts. That changes the given tables of Seebeck coefficients and conductivities by 5% or less, with a coefficient's size taken as at least 86 μV/K and at most 500.", "A null Seebeck coefficient at one doping is where the Fermi level would lie over 0.5 eV beyond the gap, which wasn't calculated."]}, "run_times": {"this_property": ["r²SCAN+SOC single point with band energies, 6 runs (32 atoms, 20 k-points): from 23 s (bands at 2 k-points) to 2.1 min (bands at 36 k-points) on 16 vCPUs, summing to 6.8 min.", "Gaussian-process model of a hybrid's correction to the bands, 3 runs: 1 to 2 s each on 4 vCPUs (AMD EPYC), summing to 4 s.", "HSE06+SOC single point with band energies, 5 runs (32 atoms, 15 k-points, bands at 6 k-points, light settings): 4.7 to 11 min each on 8 vCPUs, summing to 42 min.", "r²SCAN+SOC single point with band energies, 5 runs (32 atoms, 20 k-points): from 86 s to 5.7 min (both of those: bands at 57 k-points) on 16 vCPUs (Intel Xeon), summing to 16 min.", "BoltzTraP2, band interpolation and Boltzmann transport, 3 runs (32 atoms, 32 bands): from 16 s (205 irreducible k-points) to 32 s (378 irreducible k-points) on 4 vCPUs (AMD EPYC), summing to 79 s.", "Together these used 12 vCPU-hours."]}}